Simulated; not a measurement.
{"material": "amorphous SiO₂/largely crystalline HfO₂ with an oxide layer of 75% Ba and 25% W", "family": "dipole layers between amorphous silica and largely crystalline hafnia", "design": {"dopant": "W", "codopant": "Ba", "share": 75}, "added_cations_1e14_per_cm2": {"Ba": 5.44, "W": 1.81}, "method": "Learned potentials made this structure. NEP89 quenched the two films, and PET-MAD relaxed them, and then, with every mass set to 25 u, melted the middle of the stack at 5000 K, held it at 3200 K for 4.5 ps, cooled it to 1400 K in 9 ps and then to 100 K, and relaxed it. r²SCAN at 500 eV (PAW, Γ point, dipole correction) then relaxed it for up to 12 steps, towards 0.12 eV/Å. Atoms tagged 0 stayed where the potentials put them, and those tagged 2 moved as one body. The undoped stacks' and crystalline oxides' values were calculated beforehand in the DFT code, with the same PAW files. A threshold shift is the vacuum step of a blank, which is the same stack with a layer of HfO₂, less this stack's.", "check_against_measurements": "This method missed its check: for six elements, differences between mean shifts were 0.32 V off, where 0.25 was allowed and predicting no change gives 0.44. That supports a large change's direction, and not its size. The other quantities are unchecked. No measured shift was compared for Ba. No measured shift was compared for W.", "limits": "There is no silicon channel, gate metal or fixed charge, and the layer was put at the interface by hand. The potentials have no explicit long-range electrostatics. PET-MAD's energies favour large dipoles more than r²SCAN's do, so it probably exaggerates differences between layers. The slab's free faces can set its gap. The melt's height is fixed by an assumed volume for each oxide, which the added thickness mostly repeats.", "note": "This is one small glass. Its step scatters from glass to glass by 0.6 to 1.2 V, depending on the layer, so only the mean of many is a prediction. A state's shares are as the DFT code divides it among the atoms, and another division would give other shares.", "zero_of_the_shifts": "The blank only adds HfO₂ to HfO₂, which should shift nothing, yet its vacuum step lies 0.26 ± 0.05 V from that of the stack with no layer, for an unknown cause. So the zero of these shifts is unsure by about that much, and those from the blank were mostly more negative than the measured ones.", "threshold_shift_of_all_cells_V": {"mean": -1.109, "standard_error": 0.077, "cells": 126, "mean_from_the_stack_with_no_layer": -0.844}, "r2SCAN": {"vacuum_step_hafnia_less_silica_eV": -0.172, "slab_gap_eV": 3.223, "highest_filled_state_shares": {"O": 0.95, "Si": 0.0, "Hf": 0.04, "Ba": 0.0, "W": 0.0}, "lowest_empty_state_shares": {"O": 0.37, "Si": 0.0, "Hf": 0.05, "Ba": 0.02, "W": 0.57}, "threshold_shift_V": -1.831, "largest_force_left_eV_per_angstrom": 0.098, "dopants": {"Ba": {"effective_coordination_number": 5.74, "oxygen_bond_angstrom": 2.705, "share_of_its_oxygens_on_Si": 0.38, "share_of_its_oxygens_on_Hf": 0.62}, "W": {"effective_coordination_number": 4.95, "oxygen_bond_angstrom": 1.877, "share_of_its_oxygens_on_Si": 0.0, "share_of_its_oxygens_on_Hf": 0.73}}, "Si_O_Si_bridges": 45, "oxygens_on_one_Si": 6, "O_O_bonds": 0}, "structure_from_the_learned_potentials": {"cell_angstrom": [10.5, 10.5, 31.0], "elements": "O O Si O Si Si Si O O O O Si O O O O O O O Si O Si O Si O Si Si O O Si O Si O O O O O Si O O Si O Si Si O O Si O O O O Si Si O O O Si O Si O O O O O O O O Si O Si Si O Hf O O Hf O Hf O O Hf O Hf O O O O O Hf Hf O O Hf O O O O Hf O O Hf O O O O O O O Hf Hf O O O O Hf O Hf O Hf Hf O O Hf Hf Hf O O Hf O O Hf O Hf O O O O Hf O Hf O O O O Ba O O O O Ba O O W Ba O O O W Ba O Ba Ba O O", "tags": "01110001101101101001010101101101101111000100010111111011000110001001110122111111122221211221121121211211112212212122222112221121222221112211212111111111111111111111", "positions_angstrom": [[1.367, 3.552, 9.399], [1.119, 4.987, 11.521], [6.825, 4.974, 9.948], [4.521, 4.861, 13.109], [2.68, 0.043, 7.604], [1.785, 3.06, 7.902], [7.221, 2.867, 6.287], [4.177, 9.989, 13.265], [0.346, 7.785, 12.1], [1.906, 1.447, 7.836], [6.189, 9.298, 11.662], [4.797, 8.822, 12.306], [5.672, 4.278, 8.991], [9.14, 7.477, 14.18], [5.145, 7.391, 13.059], [3.459, 10.0, 8.95], [2.019, 3.94, 13.678], [0.466, 3.497, 6.977], [2.461, 7.602, 8.929], [0.7, 1.162, 12.716], [6.526, 1.433, 5.886], [0.221, 7.666, 13.732], [8.234, 2.994, 7.64], [7.517, 9.875, 10.969], [9.153, 5.465, 6.91], [5.652, 5.916, 12.562], [8.165, 1.292, 13.327], [6.089, 9.77, 7.12], [7.824, 0.754, 11.808], [3.543, 0.798, 14.086], [8.081, 5.749, 9.228], [10.428, 9.05, 11.189], [0.797, 2.387, 11.676], [5.876, 3.805, 6.5], [1.933, 0.992, 13.746], [0.555, 10.329, 11.895], [5.896, 5.908, 10.949], [1.636, 3.562, 10.942], [10.291, 7.312, 8.223], [7.688, 7.738, 7.698], [4.943, 3.433, 7.811], [9.815, 1.331, 13.553], [8.811, 6.591, 8.03], [9.366, 3.856, 6.757], [3.839, 0.305, 6.456], [3.764, 8.466, 11.102], [5.399, 0.698, 6.852], [3.195, 3.383, 11.367], [9.643, 4.528, 13.055], [7.09, 5.382, 13.166], [0.96, 8.757, 14.599], [0.757, 4.893, 13.102], [8.108, 4.247, 12.554], [5.242, 8.067, 8.91], [7.7, 4.037, 10.996], [9.958, 6.405, 16.486], [3.756, 8.474, 9.481], [8.5, 3.417, 5.368], [6.584, 8.789, 8.288], [4.154, 2.272, 13.571], [0.978, 6.216, 13.984], [1.533, 9.385, 7.307], [3.312, 3.668, 7.6], [7.314, 9.8, 9.336], [3.849, 0.706, 15.633], [0.505, 9.265, 9.7], [5.182, 1.82, 8.043], [8.688, 7.065, 15.705], [7.704, 2.875, 13.333], [3.49, 3.614, 12.955], [1.046, 8.33, 8.486], [8.817, 8.959, 11.212], [8.452, 9.565, 24.098], [4.954, 0.5, 25.625], [10.398, 6.456, 19.75], [5.06, 10.477, 20.261], [1.362, 9.159, 21.875], [4.864, 5.28, 20.251], [3.142, 6.398, 19.904], [5.037, 9.265, 22.028], [10.254, 2.48, 21.545], [10.199, 5.433, 23.816], [1.447, 4.314, 24.102], [3.202, 0.177, 23.813], [3.2, 5.424, 23.807], [1.492, 4.053, 21.992], [10.202, 0.182, 23.805], [0.825, 8.663, 17.573], [1.524, 5.237, 20.293], [6.702, 6.9, 25.198], [1.45, 0.499, 25.626], [8.74, 3.738, 18.168], [6.219, 6.589, 17.657], [1.447, 2.941, 25.576], [3.203, 3.83, 19.942], [1.586, 1.554, 21.451], [4.946, 2.942, 25.58], [8.574, 5.105, 20.077], [3.199, 2.898, 23.62], [8.35, 6.698, 21.4], [6.717, 2.702, 21.506], [8.449, 5.752, 25.632], [4.18, 0.914, 18.764], [1.33, 4.773, 17.963], [9.618, 8.964, 19.807], [5.035, 7.913, 16.89], [10.2, 8.156, 23.619], [6.7, 8.154, 23.615], [6.611, 7.864, 21.446], [10.201, 6.903, 25.204], [4.951, 5.751, 25.621], [1.398, 6.679, 21.727], [10.202, 2.906, 23.618], [5.976, 6.873, 19.664], [3.202, 6.897, 25.195], [3.201, 8.15, 23.611], [10.202, 1.649, 25.2], [6.702, 0.181, 23.808], [6.702, 1.647, 25.203], [3.188, 2.666, 21.596], [8.524, 3.97, 21.922], [8.452, 0.499, 25.626], [1.451, 9.564, 24.097], [3.201, 1.647, 25.204], [9.741, 7.658, 18.173], [8.363, 0.185, 18.336], [8.45, 8.194, 25.571], [3.176, 7.857, 21.499], [4.95, 8.192, 25.569], [8.453, 2.941, 25.574], [4.95, 4.309, 24.101], [6.702, 5.429, 23.81], [8.451, 4.316, 24.103], [4.904, 6.676, 21.822], [8.391, 1.454, 21.748], [6.758, 9.307, 19.973], [1.453, 8.193, 25.57], [4.952, 9.563, 24.097], [4.851, 1.51, 21.583], [10.196, 7.916, 21.512], [1.453, 5.752, 25.627], [6.718, 4.19, 20.101], [6.696, 2.902, 23.622], [8.453, 9.33, 21.914], [2.512, 7.335, 16.31], [8.417, 8.416, 16.635], [4.943, 4.029, 21.964], [6.801, 1.271, 19.984], [3.585, 9.08, 20.007], [10.138, 0.024, 15.99], [0.8, 1.994, 17.802], [10.116, 3.482, 15.924], [10.486, 3.578, 17.645], [6.077, 10.134, 16.69], [8.124, 6.349, 18.525], [9.977, 1.052, 20.078], [5.166, 4.954, 17.869], [8.382, 0.116, 20.14], [7.451, 3.66, 15.939], [7.594, 0.657, 14.664], [1.601, 10.39, 19.336], [3.508, 2.844, 17.444], [7.336, 6.168, 15.848], [10.36, 3.854, 20.0]]}, "structure_after_r2SCAN": {"cell_angstrom": [10.5, 10.5, 31.0], "elements": "O O Si O Si Si Si O O O O Si O O O O O O O Si O Si O Si O Si Si O O Si O Si O O O O O Si O O Si O Si Si O O Si O O O O Si Si O O O Si O Si O O O O O O O O Si O Si Si O Hf O O Hf O Hf O O Hf O Hf O O O O O Hf Hf O O Hf O O O O Hf O O Hf O O O O O O O Hf Hf O O O O Hf O Hf O Hf Hf O O Hf Hf Hf O O Hf O O Hf O Hf O O O O Hf O Hf O O O O Ba O O O O Ba O O W Ba O O O W Ba O Ba Ba O O", "tags": "01110001101101101001010101101101101111000100010111111011000110001001110122111111122221211221121121211211112212212122222112221121222221112211212111111111111111111111", "positions_angstrom": [[1.367, 3.552, 9.399], [1.15, 4.96, 11.517], [6.83, 4.965, 9.95], [4.56, 4.833, 13.081], [2.68, 0.043, 7.604], [1.785, 3.06, 7.902], [7.221, 2.867, 6.287], [4.19, 9.967, 13.238], [0.304, 7.73, 12.103], [1.906, 1.447, 7.836], [6.19, 9.281, 11.637], [4.809, 8.799, 12.293], [5.672, 4.278, 8.991], [9.063, 7.287, 14.148], [5.172, 7.375, 13.035], [3.459, 10.0, 8.95], [2.059, 3.906, 13.65], [0.466, 3.497, 6.977], [2.461, 7.602, 8.929], [0.695, 1.126, 12.712], [6.526, 1.433, 5.886], [0.138, 7.575, 13.738], [8.234, 2.994, 7.64], [7.527, 9.852, 10.967], [9.153, 5.465, 6.91], [5.682, 5.903, 12.546], [8.171, 1.288, 13.313], [6.089, 9.77, 7.12], [7.857, 0.722, 11.798], [3.562, 0.787, 14.032], [8.081, 5.749, 9.228], [10.416, 9.004, 11.192], [0.834, 2.332, 11.647], [5.876, 3.805, 6.5], [1.957, 0.956, 13.702], [0.506, 10.286, 11.911], [5.902, 5.908, 10.928], [1.654, 3.533, 10.94], [10.291, 7.312, 8.223], [7.688, 7.738, 7.698], [4.943, 3.433, 7.811], [9.816, 1.335, 13.544], [8.811, 6.591, 8.03], [9.366, 3.856, 6.757], [3.839, 0.305, 6.456], [3.764, 8.457, 11.093], [5.399, 0.698, 6.852], [3.224, 3.379, 11.323], [9.668, 4.466, 12.993], [7.123, 5.381, 13.119], [0.809, 8.691, 14.619], [0.771, 4.843, 13.092], [8.122, 4.224, 12.536], [5.242, 8.067, 8.91], [7.701, 4.016, 10.974], [9.838, 6.261, 16.49], [3.756, 8.474, 9.481], [8.5, 3.417, 5.368], [6.584, 8.789, 8.288], [4.187, 2.237, 13.484], [0.956, 6.155, 13.99], [1.533, 9.385, 7.307], [3.312, 3.668, 7.6], [7.314, 9.8, 9.336], [3.884, 0.736, 15.574], [0.505, 9.265, 9.7], [5.182, 1.82, 8.043], [8.568, 6.868, 15.665], [7.686, 2.859, 13.3], [3.526, 3.595, 12.912], [1.046, 8.33, 8.486], [8.805, 8.903, 11.176], [8.274, 9.336, 24.037], [4.776, 0.272, 25.564], [10.234, 6.316, 19.669], [4.883, 10.272, 20.176], [1.188, 8.963, 21.811], [4.684, 5.096, 20.216], [2.969, 6.222, 19.83], [4.862, 9.051, 21.947], [10.078, 2.325, 21.466], [10.021, 5.204, 23.755], [1.27, 4.085, 24.041], [3.024, -0.052, 23.752], [3.022, 5.196, 23.746], [1.301, 3.852, 21.918], [10.024, -0.046, 23.744], [0.609, 8.556, 17.556], [1.346, 5.062, 20.221], [6.524, 6.672, 25.137], [1.272, 0.27, 25.565], [8.577, 3.616, 18.065], [6.046, 6.398, 17.589], [1.269, 2.713, 25.515], [3.039, 3.652, 19.885], [1.401, 1.37, 21.366], [4.769, 2.714, 25.519], [8.396, 4.94, 20.01], [3.022, 2.67, 23.559], [8.178, 6.516, 21.326], [6.531, 2.514, 21.442], [8.271, 5.524, 25.571], [4.095, 0.664, 18.604], [1.205, 4.652, 17.881], [9.465, 8.828, 19.791], [4.869, 7.731, 16.834], [10.022, 7.927, 23.558], [6.523, 7.925, 23.554], [6.433, 7.675, 21.381], [10.024, 6.674, 25.143], [4.773, 5.523, 25.56], [1.222, 6.472, 21.666], [10.024, 2.678, 23.557], [5.774, 6.693, 19.591], [3.024, 6.669, 25.134], [3.023, 7.922, 23.55], [10.024, 1.421, 25.139], [6.525, -0.047, 23.747], [6.524, 1.419, 25.142], [2.998, 2.477, 21.543], [8.356, 3.773, 21.835], [8.274, 0.271, 25.565], [1.273, 9.336, 24.036], [3.023, 1.419, 25.143], [9.52, 7.556, 18.155], [8.196, -0.009, 18.279], [8.272, 7.966, 25.51], [2.998, 7.666, 21.433], [4.772, 7.964, 25.508], [8.275, 2.712, 25.513], [4.772, 4.081, 24.04], [6.524, 5.2, 23.749], [8.273, 4.088, 24.042], [4.729, 6.466, 21.767], [8.214, 1.253, 21.7], [6.588, 9.123, 19.898], [1.275, 7.964, 25.509], [4.774, 9.335, 24.036], [4.647, 1.311, 21.473], [10.039, 7.733, 21.463], [1.275, 5.523, 25.566], [6.54, 4.012, 20.037], [6.518, 2.674, 23.562], [8.263, 9.137, 21.859], [2.292, 7.118, 16.45], [8.242, 8.24, 16.545], [4.77, 3.818, 21.905], [6.633, 1.098, 19.925], [3.374, 8.909, 19.95], [9.938, -0.098, 15.984], [0.605, 1.907, 17.67], [9.941, 3.426, 15.798], [10.318, 3.508, 17.513], [5.932, 9.965, 16.671], [7.936, 6.22, 18.488], [9.778, 0.941, 19.971], [5.016, 4.749, 17.724], [8.213, -0.036, 20.093], [7.17, 3.404, 15.941], [7.566, 0.654, 14.638], [1.425, 10.266, 19.267], [3.33, 2.685, 17.403], [7.229, 5.947, 15.808], [10.192, 3.707, 19.903]]}, "run_times": ["melt and quench of 2 cells with the learned potential PET-MAD, 64 runs (164 atoms): 1,806 to 5,911 s each on 4 vCPUs (AMD EPYC, Intel Xeon).", "r²SCAN relaxation, 127 runs (164 atoms): 127 to 850 s each on 16 vCPUs (AMD EPYC, Intel Xeon).", "HSE06 single point, 4 runs (164 atoms): 457 to 719 s each on 16 vCPUs (AMD EPYC)."]}